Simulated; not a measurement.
{"formula": "Sc2CuZn2", "space_group": "C2/m", "property": "optical response and colour of a metal", "method": {"name": "r²SCAN", "program": "dft", "known_error": "In our tests on 21 metals, its reflectance near 633 nm missed the measured one by 4 percentage points in the median, but by 19 to 28 in copper, TiN and AuAl₂, and in an earlier test by 38 in VN."}, "notes": ["The spectrum is that of independent particles, without local fields or spin–orbit coupling. The free electrons' damping isn't calculated, but taken as 0.1 eV. The transitions between bands are smeared by 0.1 eV, and their lifetimes, which would smooth peaks and dips, are left out.", "A reflectance is a flat surface's at normal incidence, and the colour is that of its mirror reflection in daylight. They and ε are means over polarisations. The film is free-standing and has that mean ε, and the sunlight is AM1.5G. The sphere is far smaller than the wavelength, and a value for a range is a mean over photon energy.", "r²SCAN puts the filled d bands of Cu too high, so any transitions from them begin too low, in a true metal by some tenths of an eV.", "The lowest plasmon is taken as the first energy at which ε₁ rises through zero with an ε₂ under 2, or under 5 if that zero is sharp. The strongest peak of energy loss can lie far higher. Over 8 eV ε₁ often grazes zero, so the plasmon can be many eV wide, and another zero could have counted. Its energy hasn't been tested against measurement."], "structure": {"cell": {"a": 10.148, "b": 3.469, "c": 10.68, "beta": 111.29}, "sites": [["Sc", "4i", 0.0185, 0, 0.1749], ["Sc", "4i", 0.1939, 0, 0.6114], ["Cu", "4i", 0.309, 0, 0.1915], ["Zn", "4i", 0.335, 0, 0.96], ["Zn", "4i", 0.4669, 0, 0.6059]], "relaxed_in": "r²SCAN", "starting_structure": "a calculated one from the Alexandria database"}, "values": {"unscreened_plasma_energy_of_free_electrons_eV": 3.47, "least_unscreened_plasma_energy_over_polarisations_eV": 2.44, "polarisation_of_plasmon_and_onset": "in the direction in which the crystal conducts best", "lowest_plasmon_eV": 12.91, "interband_onset_eV": null, "reflectance_percent": {"450 nm": 46, "550 nm": 52, "633 nm": 60, "650 nm": 62}, "permittivity_at_633_nm": {"ε1": -7.3, "ε2": 12}, "interband_ε2": {"0.5 eV": 102, "0.75 eV": 54, "1 eV": 37, "1.25 eV": 28, "1.5 eV": 20, "2 eV": 11, "3 eV": 9.0, "5 eV": 8.1}, "plasmonic_quality_−ε1/ε2_at_633_nm": 0.63, "colour_CIELAB": {"L*": 78, "a*": 3, "b*": 7, "C*": 7}, "sunlight_absorbed_by_an_opaque_piece_percent": 38, "daylight_through_a_10_nm_film_percent": 38, "width_of_hyperbolic_range_eV": 0.0, "absorption_of_a_small_sphere_in_water_um2_per_um3": {"400 to 700 nm": 25, "700 to 1350 nm": 5.4}, "mean_interband_ε2_from_800_to_2500_nm": 44}, "ground_state": {"method": "r²SCAN", "program": "dft", "energy_above_hull_meV_per_atom": 76, "magnetic_order": "none"}, "notes_on_the_results": {"notes": ["The free electrons' plasma energy is 3.47 eV (4.6 along b, 3.0 along c and 2.4 perpendicular to the bc plane). The plasmon is given for light polarised in the direction in which the crystal conducts best. That polarisation's ε₁ first rises through zero at 4.70 eV, but with an ε₂ of 6.8 that is too damped to count as a plasmon. The lowest zero that is sharp, or has little loss, is the plasmon at 12.91 eV.", "For light polarised in the direction in which the crystal conducts best, the ε₂ of the transitions between bands is already over 1 at 0.3 eV, the lowest energy that is looked at, so no onset is given. A clear window, in which it stays under 1 just above the plasmon, is looked for only where the plasmon lies under 5 eV.", "At 633 nm, by axis, ε is −13 + 10i nearly perpendicular to the bc plane, −6.6 + 15i along b and −2.9 + 9.7i at 7° from c. Depending on the polarisation, the reflectance runs from 49 to 73%, a contrast of 23 points by the unrounded values.", "The absorption of a small sphere of it in water has no strong, clear peak between 0.5 and 5 eV, but rises to 58 μm² per μm³ by 5 eV. The sphere's plasmon needs ε₁ near −3.5 and a small ε₂.", "From 3.20 eV to 5.11 eV, ε₁ is negative for one polarisation and positive for another, and that is the widest of several such stretches. But to count as hyperbolic it has to be larger in size than ε₂ in both, and no such range is 0.05 eV wide. Within that stretch it comes nearest at 3.63 eV, where ε is −1.3 + 8.8i along b and 1.2 + 8.4i perpendicular to the bc plane."]}, "run_times": {"this_property": ["r²SCAN single point with independent-particle optics (10 atoms, 392 k-points, 196-point k-mesh for the optics, 140 bands, k·p interpolation between the k-points): 37 s on 16 vCPUs (AMD EPYC)."]}}